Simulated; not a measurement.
{"formula": "La3Ga", "space_group": "Pm-3m", "property": "phonon spectrum", "method": {"name": "harmonic phonons by finite displacements in r²SCAN", "program": "Our DFT code for the forces and phonopy 4.13 for the interpolation, with our own scripts for the force constants and sums", "known_error": "In our tests of r²SCAN, 11 of 136 crystals with a measured structure had an imaginary mode, and in 7 crystals whose lowest mode was at 20i to 73i cm⁻¹, VASP's lay within 9 cm⁻¹ of it."}, "notes": ["The force constants are from frozen waves at 6 distinct wavevectors, on a superlattice that is at least 17 Å across. The softest waves were calculated again with more k-points.", "The electrons are smeared by 0.15 eV, which weakens any anomaly that comes from the Fermi surface.", "The zone's boundary is listed only where a wave doubles the cell.", "In a metal an imaginary mode can depend on the functional: in our test on a compound without moments, one of about 70i cm⁻¹ in r²SCAN was a real 75 in PBEsol.", "The k-points can move a metal's low modes far: in our tests a denser mesh raised one by half in one metal, and made a large imaginary one real in another.", "The dispersion's lines are in the reciprocal axes of the conventional cell, and run from Γ up to the wave that doubles the primitive cell. A point with * is interpolated, which is least sure for the lowest branches, and can make a real mode imaginary.", "A negative frequency is an imaginary one.", "The remaining notes are on the crystal's structure and ground state.", "A real form can lie above another if it is made at high pressure or temperature. DFT can also misrank two forms, as r²SCAN puts rutile above anatase, and hcp Co above bcc."], "caution": "Some of these results are doubtful; see the notes after them.", "values": {"has_imaginary_modes": true, "most_imaginary_frequency_cm-1": -16, "most_imaginary_at": "Γ", "highest_frequency_cm-1": 112, "optical_frequencies_at_gamma_cm-1": [-16, -16, -16, 85, 85, 85, 97, 97, 97], "frequencies_at_zone_boundary_cm-1": {"X": [-13, 23, 44, 44, 51, 51, 60, 60, 80, 104, 104, 108], "M": [28, 37, 62, 62, 64, 65, 65, 68, 69, 104, 104, 105], "R": [28, 28, 28, 39, 39, 73, 73, 73, 91, 91, 91, 112]}, "dispersion_cm-1": {"(ζ, 0, 0)": {"ζ = 0": [-16, -16, -16, 0, 0, 0, 85, 85, 85, 97, 97, 97], "ζ = 1/8*": [-15, 14, 14, 19, 19, 24, 87, 87, 87, 92, 92, 94], "ζ = 1/4*": [-14, 33, 33, 36, 36, 40, 78, 78, 78, 95, 95, 100], "ζ = 3/8*": [-13, 34, 43, 43, 47, 47, 65, 65, 77, 101, 101, 106], "ζ = 1/2": [-13, 23, 44, 44, 51, 51, 60, 60, 80, 104, 104, 108]}, "(ζ, ζ, 0)": {"ζ = 0": [-16, -16, -16, 0, 0, 0, 85, 85, 85, 97, 97, 97], "ζ = 1/8*": [9, 16, 18, 26, 26, 38, 81, 86, 88, 91, 92, 95], "ζ = 1/4": [21, 28, 34, 45, 50, 59, 64, 70, 79, 99, 99, 105], "ζ = 3/8*": [19, 36, 46, 57, 60, 61, 67, 67, 79, 103, 104, 105], "ζ = 1/2": [28, 37, 62, 62, 64, 65, 65, 68, 69, 104, 104, 105]}, "(ζ, ζ, ζ)": {"ζ = 0": [-16, -16, -16, 0, 0, 0, 85, 85, 85, 97, 97, 97], "ζ = 1/8*": [22, 22, 24, 24, 28, 48, 78, 78, 88, 93, 93, 98], "ζ = 1/4*": [29, 29, 43, 43, 44, 59, 59, 76, 90, 97, 97, 109], "ζ = 3/8*": [32, 32, 38, 43, 43, 70, 70, 77, 90, 90, 101, 107], "ζ = 1/2": [28, 28, 28, 39, 39, 73, 73, 73, 91, 91, 91, 112]}}, "density_of_states": {"bin_width_cm-1": 10, "percent_of_modes": [0, 4, 7, 10, 12, 12, 11, 10, 5, 12, 14, 0], "percent_imaginary": 0.8}, "mean_frequency_cm-1": null, "zero_point_energy_meV_per_atom": null, "vibrational_entropy_J_per_K_mol_atoms": null, "isochoric_heat_capacity_J_per_K_mol_atoms": null}, "structure": {"cell": {"a": 4.933}, "sites": [["La", "3c", 0, 0.5, 0.5], ["Ga", "1a", 0, 0, 0]], "relaxed_in": "r²SCAN", "starting_structure": "a calculated one from the Materials Project"}, "ground_state": {"method": "r²SCAN", "program": "our DFT code", "energy_above_hull_meV_per_atom": 72, "magnetic_order": "none"}, "notes_on_the_results": {"notes": ["There are imaginary modes at 2 of the 6 wavevectors that were calculated. The lowest calculated mode is 16i cm⁻¹ at Γ. It has 100% of its kinetic energy on La. La moves furthest. So the crystal, as calculated, would probably distort at 0 K, unless zero-point motion prevents it. Heat can make such a structure stable, which harmonic phonons can't show.", "The sums over the modes don't count as values, since they need every mode to be real. With every imaginary mode, which is 0.8% of all, taken as a real one of the same size, the sums over the zone give a mean frequency of 64 cm⁻¹, a zero-point energy of 11.9 meV per atom, and at 298 K an entropy of 57.5 and a heat capacity of 24.7 J/(K·mol of atoms).", "The remaining notes are on the crystal's structure and ground state.", "The crystal lies 72 meV per atom above another structure of this formula, one from our own calculations in space group P2_1/c."]}, "run_times": {"this_property": ["Our DFT code, r²SCAN single point, 2 runs (4 atoms): 10 s (12×12×12 k-mesh) and 18 s (3,456 k-points) on 4 vCPUs (AMD EPYC).", "Our DFT code, r²SCAN single point, 14 runs: from 37 s (4 atoms, 12×12×12 k-mesh) to 2.7 min (16 atoms, 432 k-points) on 16 vCPUs (AMD EPYC), summing to 23 min.", "phonopy, phonon spectrum and thermal properties from given force constants (4 atoms): 1 s on 4 vCPUs (Intel Xeon).", "phonopy, phonon density of states from given force constants (4 atoms): 1 s on 4 vCPUs (Intel Xeon).", "phonopy, phonon dispersion from given force constants (4 atoms): 1 s on 4 vCPUs (Intel Xeon).", "Together these used 6.2 vCPU-hours."]}}